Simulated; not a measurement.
{"property": "migration barrier of a dopant or an impurity", "host": "AlAs", "host_structure": "zinc-blende", "guest": "Ar", "defect": "interstitial Ar", "charge": 0, "unpaired_electrons": 0, "choice_of_charge": "Only this charge was tried. It needn't be the stable one at a given Fermi level.", "definition": "The highest point of the lowest path that was found on which the guest can travel without end in at least one direction, counted from the defect's lowest form (a form is a relaxed local minimum), at a fixed charge and spin. As for diffusion in equilibrium, the path needn't pass through that form, though a guest that starts there has to get out of it first. The guest may take a host atom's site while that atom stays beside it (within 3.3 Å for the lowest form, unless the path has a lower one, and about 4.7 Å on the way, or 0.3 Å more in the larger cell). It leaves out the energy to form the defect, and any trapping at others.", "method": "Plane-wave PAW DFT in our DFT code, on the host's r²SCAN lattice, with the supercell fixed and all atoms free. Forms were relaxed from many starts and joined by climbing-image elastic bands, in r²SCAN at 420 eV, in 64 sites with 2×2×2 k-points. The search then went on from its low forms and hops in 216 sites with one mean-value k-point. In all it took 49 relaxations and 27 bands in r²SCAN. r²SCAN's barrier is from single points on the deciding structures, at 520 eV with 2×2×2 k-points. HSE06's adds to each of those the change from r²SCAN to HSE06 in the 64-site cell, where both relaxed the forms and the bands. HSE06 had no search of its own. The barrier has no spin polarisation. Single points at 420 eV, with the searches' k-points, then tested the lowest form and the highest saddle against r²SCAN's triplet and, if that lay under 2.5 eV above, against a start with opposite spins. Warnings about magnetism can come from those. There is no zero-point, thermal, spin–orbit or added dispersion term.", "known_errors": "Against measured barriers of interstitials, r²SCAN missed 13 in covalent semiconductors, mostly silicon, by 0.11 eV on average (at worst 0.75 too low); 5 of H, Li and He in TiO₂, SnO₂ and In₂O₃ by 0.42 eV on average (at worst 1.15 too low); and 10 loosely measured ones, most in nitrides, by 0.43 eV on average (at worst 1.15 too low). HSE06 did about as well. None was of a halogen or in HfO₂, ZrO₂ or Al₂O₃, and a measured barrier can include trapping or be along a harder direction. The search can miss a lower form or path. A second one, with other random starts and twice the effort, moved 3 of 97 barriers by over 0.1 eV. VASP, on the same structures, came within 0.02 eV of 18 r²SCAN barriers of closed-shell defects in hosts with a gap, on average, and 0.11 at worst.", "migration_barrier_eV": {"r2SCAN": 1.16, "HSE06": 1.17}, "r2SCAN_barrier_is_for_travel": "in all three dimensions", "directions": {"about": "These are r²SCAN's as relaxed, and those by extent count from form A. Directions and planes are in the conventional cell, and stand for their equivalents, which together may span more dimensions than one path does. All but the lowest had a lighter search, and so are upper bounds.", "r2SCAN_barriers_by_extent_of_travel_eV": {"in all three dimensions": 1.16}}, "path": {"about": "Structures and energies here are r²SCAN's as relaxed, before the final single points, and energies count from form A. A letter stands for all of a form's copies by symmetry, and a hop may be taken either way. Up to five of the lowest forms are listed, with those on the path. Other atoms than those named may lie well off their sites.", "forms": {"A": {"r2SCAN_energy_eV": 0.0, "is": "Ar between the sites. Nearest to the guest are 4 Al at 2.60 to 2.61 Å and 6 As at 2.95 Å."}, "B": {"r2SCAN_energy_eV": 0.95, "is": "Ar between the sites. Nearest to the guest are 4 As at 2.71 Å and 6 Al at 2.91 Å."}, "C": {"r2SCAN_energy_eV": 1.05, "is": "Ar between the sites, with a displaced As atom 2.8 Å from it. Nearest to the guest are 1 Al at 2.29 Å and 1 As at 2.81 Å."}}, "hops": [{"hop": 1, "between": ["A", "C"], "largest_moves": "Ar by 2.3 Å, As by 1.5 Å and Al by 1.1 Å", "r2SCAN_energies_along_it_eV": [0.0, 0.29, 0.96, 1.16, 1.12, 1.06, 1.05], "is_the_highest": true}], "a_sequence_of_hops_that_repeats": [1, 1], "at_the_highest_saddle": "Nearest to the guest are 1 Al at 2.43 Å, 1 Al at 2.73 Å and 3 As at 2.91 to 3.02 Å."}, "r2SCAN_as_relaxed_by_sites_in_the_supercell_eV": {"64": 1.27, "216": 1.16, "64, for the larger cell's form and saddle": 1.27}, "structures": {"about": "The cells are the host's r²SCAN ones. The atoms are those within 4.5 Å of the guest, in Å from it, as r²SCAN relaxed them. The saddle needn't lie beside the lowest form.", "space_group": "F-43m (216)", "conventional_cell_ang": [[5.678, 0.0, 0.0], [0.0, 5.678, 0.0], [0.0, 0.0, 5.678]], "supercell_ang": [[0.0, 0.0, 17.034], [17.034, 0.0, 0.0], [0.0, 17.034, 0.0]], "lowest_form": ["Ar 0.00 0.00 0.00", "Al 1.50 -1.51 1.50", "Al 1.50 1.50 -1.51", "Al -1.51 1.50 1.50", "Al -1.51 -1.51 -1.51", "As 0.00 0.00 2.95", "As 0.00 2.95 0.00", "As 2.95 0.00 0.00", "As 0.00 -2.95 0.00", "As -2.95 0.00 0.00", "As 0.00 0.00 -2.95"], "highest_saddle": ["Ar 0.00 0.00 0.00", "Al 1.72 -0.06 1.72", "Al -1.86 -0.77 -1.85", "As -0.80 -2.68 -0.79", "As 2.85 0.98 -0.21", "As -0.21 0.98 2.85", "Al 1.21 2.25 -1.67", "Al -1.67 2.25 1.22", "As -0.27 0.78 -3.08", "As -3.08 0.78 -0.26", "As -0.22 3.63 -0.22", "Al 1.16 -3.54 -1.74", "Al -1.74 -3.54 1.16", "As 2.64 -2.06 2.65", "Al 4.07 -0.62 -1.64", "Al -1.64 -0.62 4.07", "As 2.60 -2.02 -3.05", "As -3.05 -2.02 2.61"]}, "warnings_in_any_run_including_those_set_aside": {"cutoff_below_recommended": "The cutoff of 420 eV is below the recommended 510 eV.", "neb_end_point": "The last end point is at least 0.002 eV higher than another geometry on the same side of the energy maximum, so the barrier from this end point is underestimated.", "lost_moment": "An atom or the cell lost its initial magnetic moment."}, "run_times": ["a first look at one charge, with several r²SCAN relaxations side by side, in our DFT code (65 atoms): 405 s on 16 vCPUs (AMD EPYC).", "a stretch of the search, which is many r²SCAN relaxations and elastic bands, in our DFT code, 3 runs (65 to 217 atoms): 3,027 to 7,143 s each on 16 vCPUs (AMD EPYC).", "r²SCAN single point, in our DFT code, 2 runs (65 atoms): 50 to 51 s each on 16 vCPUs (AMD EPYC).", "r²SCAN single point, at the higher cutoff and on the finer mesh, in our DFT code, 2 runs (217 atoms): 319 s each on 16 vCPUs (AMD EPYC).", "relaxations in r²SCAN and then in HSE06, in our DFT code (65 atoms): 226 s on 16 vCPUs (AMD EPYC).", "elastic bands in r²SCAN and then in HSE06, with their ends' relaxations, in our DFT code (65 atoms): 980 s on 16 vCPUs (AMD EPYC).", "HSE06 single point, in our DFT code (65 atoms): 253 s on 16 vCPUs (AMD EPYC).", "r²SCAN single points that test a closed shell against spin-polarised states, in our DFT code (217 atoms): 975 s on 16 vCPUs (AMD EPYC).", "r²SCAN and HSE06 single points that test a closed shell against spin-polarised states, in our DFT code, 2 runs (65 atoms): 1,226 to 1,238 s each on 16 vCPUs (AMD EPYC)."]}